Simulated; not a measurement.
{"formula": "GdZnSbO", "space_group": "P4/nmm", "property": "relaxed structure and formation energy", "method": {"name": "r²SCAN", "program": "dft", "known_error": "On compounds other than oxides and halides in our tests, it missed measured formation enthalpies by 0.06 eV per atom and volumes by 1.6% on average. Its competing phases and elements may have used any of our builds. Put on one zero, their energies agreed within 0.13 meV per atom in nine of ten, but about one magnetic run in fifty ended in another state."}, "notes": ["A learned potential took the relaxation's first steps, and DFT finished it. No distortion of lower symmetry was looked for, except any that an order of spins or orbitals brings, so the crystal may be unstable against one.", "The values with spin–orbit coupling rest on a further run, with no atom moved and the spins started along c. All the others leave it out.", "The hull is built from a list of measured and predicted phases of these elements, in the same method. Most of those were relaxed by a learned potential and then loosely by DFT, which in a few left the potential's cell as it was.", "Our list of phases has no other structure of this formula, so none was compared.", "With spin–orbit coupling a gap in r²SCAN is usually too narrow, so it needn't be nearer the real one than the gap without.", "r²SCAN can choose the wrong magnetic order, or give one to a crystal that really has none."], "caution": "Some of these results are doubtful; see the notes after them.", "values": {"formation_energy_eV_per_atom": -1.838, "energy_above_hull_meV_per_atom": 0, "cohesive_energy_eV_per_atom": 4.56, "band_gap_eV": 0.61, "gap_is_direct": false, "least_direct_gap_eV": 0.63, "density_g_per_cm3": 7.53, "volume_Å3_per_atom": 19.87, "magnetic_order": "antiferromagnetic", "kind_of_order_is_decided_in_this_method": true, "net_moment_μB_per_formula_unit": 0.0, "formation_energy_with_spin_orbit_eV_per_atom": -1.837, "band_gap_with_spin_orbit_eV": 0.41, "dimensions_of_bonding": 3, "is_polar": false, "nearest_neighbours_Å": {"Gd–O": 2.31, "Zn–Sb": 2.7}, "neighbours": {"Gd": "4 O at 2.31 Å, 4 Sb at 3.47 Å and 4 Gd at 3.60 Å [1 more Sb at 4.04 Å]", "Zn": "4 Sb at 2.70 Å and 4 Zn at 2.90 Å", "Sb": "4 Zn at 2.70 Å and 4 Gd at 3.47 Å [1 more Gd at 4.04 Å]", "O": "4 Gd at 2.31 Å [OGd₄ tetrahedron, angles 102 to 125°]"}, "lowest_mixture_of_other_formulas": [{"formula": "Gd2SbO2", "space_group": "I4/mmm", "share_of_atoms": 0.625, "formation_energy_eV_per_atom": -2.894, "structure_is_by_analogy": true}, {"formula": "ZnSb2", "space_group": "P2_1/c", "share_of_atoms": 0.188, "formation_energy_eV_per_atom": -0.097, "structure_is_by_analogy": true}, {"formula": "Zn", "share_of_atoms": 0.188}], "energy_above_that_mixture_meV_per_atom": -11}, "structure": {"origin_choice": 2, "cell": {"a": 4.099, "c": 9.463}, "sites": [["Gd", "2c", 0.25, 0.25, 0.3875], ["Zn", "2a", 0.75, 0.25, 0], ["Sb", "2c", 0.25, 0.25, 0.8141], ["O", "2b", 0.75, 0.25, 0.5]], "relaxed_in": "r²SCAN", "before_relaxation": {"source": "a calculated one, made by putting other elements into a structure from the Materials Project or the Crystallography Open Database and relaxing it with the learned potential PET-OMat", "space_group": "P4/nmm", "origin_choice": 2, "cell": {"a": 4.119, "c": 9.606}, "sites": [["Gd", "2c", 0.25, 0.25, 0.3885], ["Zn", "2a", 0.75, 0.25, 0], ["Sb", "2c", 0.25, 0.25, 0.8125], ["O", "2b", 0.75, 0.25, 0.5]]}}, "notes_on_the_results": {"notes": ["Through its 4 O, Gd shares edges with 4 Gd, and corners with 4 Gd (Gd–O–Gd 125°). That count leaves out Zn and Sb.", "The formation energy is relative to ferromagnetic hcp Gd, hcp Zn, rhombohedral Sb and O₂ molecules.", "The relaxed crystal is itself among the listed phases, one built by analogy with a form of NdZnSbO.", "The band gap is indirect, from a point near k = (0.21, 0, 0) to Γ. The least direct gap lies at Γ. Here k is in the reciprocal axes of the conventional cell.", "Without spin–orbit coupling, a narrow gap in r²SCAN of a compound of Sb, Te, Hg or Tl can be too wide as well as too narrow."]}, "run_times": {"relaxation_and_ground_state": ["r²SCAN single point, 11 runs (spin-polarised): from 5 s (8 atoms, 64 k-points) to 53 s (32 atoms, 32 k-points, light settings) on 4 vCPUs, summing to 3.8 min.", "r²SCAN single point (16 atoms, 64 k-points, spin-polarised, light settings): 8 s on 16 vCPUs (AMD EPYC).", "r²SCAN relaxation (8 atoms, 147 k-points, spin-polarised, 7 steps): 18 s on 4 vCPUs (AMD EPYC 9R45).", "r²SCAN single point with band energies, 3 runs (8 atoms, spin-polarised): from 16 s (72 k-points, bands at 11 k-points) to 66 s (256 k-points, bands at 92 k-points) on 4 vCPUs, summing to 99 s.", "r²SCAN+SOC single point with band energies (8 atoms, 72 k-points, bands at 11 k-points): 18 s on 4 vCPUs (AMD EPYC 9R45).", "r²SCAN+SOC single point with band energies (8 atoms, 72 k-points, with a search for the band edges over many further k-points): 20 s on 16 vCPUs (AMD EPYC).", "Together these used 31 vCPU-minutes."]}}